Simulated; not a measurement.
{"formula": "ZnTe", "space_group": "F-43m", "property": "the optical frequencies, with the atoms that move in each", "method": {"name": "lattice dynamics at Γ, starting from the crystal as relaxed in AM05", "program": "VASP 6.6.1", "run_in": "AM05", "as_run": ["VASP calculated the vibrations at Γ from displacements in AM05, for the relaxed crystal."], "in_general": "The harmonic frequencies at the zone centre of the primitive cell are calculated in the ground state's own method and magnetic order, for a metal or an insulator. They leave out the longitudinal shift, anharmonicity and the rest of the zone, so they can't show that a crystal is stable. Against 15 or more crystals' measurements, r²SCAN's and HSE06's highest frequency was typically 2 or 3% off, more if soft. Our DFT code gives the force constants, or VASP the forces on displaced atoms, from which our own scripts take them. The scripts impose the crystal's symmetry and the acoustic sum rule, and find the modes."}, "notes": ["VASP calculated the vibrations at Γ from displacements in AM05, for the relaxed crystal."], "values": {"lowest_optical_vibration_at_Γ_in_cm⁻¹": 177, "highest_vibration_at_Γ_without_the_longitudinal_shift_in_cm⁻¹": 177}, "structure": {"cell": {"a": 6.094}, "sites": [["Zn", "4a", 0, 0, 0], ["Te", "4c", 0.25, 0.25, 0.25]], "relaxed_in": "AM05", "starting_structure": "a measured one from the Crystallography Open Database"}, "notes_on_the_results": {"notes": ["Optical vibrations at Γ in cm⁻¹: 177 (×3). Its kinetic energy is 66% Zn and 34% Te. In a polar crystal these are the transverse frequencies.", "Each element's frequency in cm⁻¹, if one of its atoms moved in every primitive cell, all in step, with the other atoms held, as a root mean square over sites and directions: Zn 144 and Te 103. The root mean square of all the frequencies at Γ, with the three acoustic ones as zero, is 125 cm⁻¹."]}, "run_times": {"this_calculation": ["VASP, AM05 forces in one displaced cell for Γ phonons, 2 runs (2 atoms, 7×7×7 k-mesh): 21 to 26 s each on 16 vCPUs (AMD EPYC)."]}}